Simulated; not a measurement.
{"film": "amorphous InGaZnO₄", "defect": "one Cl in place of an O", "series": "Cl atoms in place of O in amorphous InGaZnO₄, from site to site", "method": "Plane-wave PAW DFT in our DFT code, at the one k-point (¼, ¼, ¼) and at the film's own fixed lattice. r²SCAN found the structures, with the middle of a smooth cutoff at 330 eV in the searches and then at 540 eV. HSE06, DD-PBE0 and HISS are single points at those structures, at 510 eV. DD-PBE0 has 1/ε∞ = 0.276 of exact exchange, by the film's calculated ε∞, and HISS is a double range-separated hybrid. An even number of electrons was relaxed without spin, and then tested for a lower magnetic state in r²SCAN, but not in the hybrids. \"HSE06, relaxed\" is no single point, but has each structure converged again in HSE06. At each charge DFT relaxed starting structures about the site. Where a first round of those gave a form of the wanted sort, with an even number of electrons, a learned potential proposed more. The lowest form of that sort was taken, which needn't be the lowest in the cell. Where hops were searched, it then settled, step by step, into any lower minimum that it reaches with its charge kept, either over less than 0.2 eV or, if that minimum is no hop away, by a way no higher than its lowest hop. The film wasn't annealed about it. At +1 it's the ion Cl⁻ at the chosen O's site, or within 2.5 Å of it. At −1, r²SCAN searched for a form that traps two further electrons on metals, of which one lies within 4.2 Å of that site or of the ion. Where there is none, or the level (+1/−1) lies over the conduction edge, it's a shallow donor as far as this search shows, and any such trap is at most metastable. Its starts had the ion at or beside its site, so that form and level are for an ion that has had no time to diffuse away. Parting into a neutral vacancy and a distant ion is often lower, and is estimated apart, where both were calculated. That adds the vacancy's formation energy to that of the added ion that is its cell's lowest in r²SCAN, with no interaction or barrier. Charge 0 wasn't searched, since all three traps of one electron that we tested gave it to the band in a larger cell. A formation energy has the Fermi level at the same method's conduction edge, counts Cl from ½Cl₂ and O from ½O₂ at rest, and has Kumagai and Oba's correction for a charge's images. A level (q/q′) is the Fermi level at which those charges' lowest forms tie. Unless they say otherwise, levels are counted from the same method's conduction edge in the perfect cell, with its atoms at rest, so a positive one is in the band. The valence edge is that cell's highest filled level, and a level under it means that the holes would rather be in the band. Two charges' forms may lie at different places, and what is calculated from both then includes the energy of that move. The edges are from a 2×2×2 mesh through Γ. Electrons that spread over more than a quarter of the atoms are the band's, and give no value. Atoms' charges and spins, lengths and harmonic wavenumbers are r²SCAN's, the last with all but the defect's own atoms held. A free energy adds the ideal gases, those atoms' modes and an O₂'s spin states, less the chosen O's three modes for each O of the film that those atoms include or replace, and no other change in the film's vibrations or edges. To see whether the glass itself had relaxed, each of r²SCAN's forms was undone and relaxed, which can miss a gain. A form one hop away wasn't, and may include one. It's the end of a hop that was recorded, and others may end lower. In, Ga and Zn count as bonded to O, F or N within 2.65, 2.35 and 2.5 Å, and to Cl within 0.35 more. Two anions are bonded within 2.1 Å, or 2.3 with Cl. A metal's count of O leaves out an added O₂. Its bond to O is broken or made if it passes that length by 0.15 Å on both sides. Coordinates are in Å from the middle of the defect's anions, or from the O that has most of a lone hole, as are a form's distances to the chosen site and to other forms. The film's change leaves out any atom that is added or taken out, with its bonds.", "film's_making": "The film is modelled by 8 cubic, periodic and stoichiometric cells of 168 atoms, with no surface and no hydrogen of their own. A learned potential cooled each from a melt, at 10 K/ps from 1,900 to 700 K, at no pressure. r²SCAN relaxed the cells to zero pressure, though a cube keeps a shear stress of about 1 GPa, and aged them: it put a vacancy (neutral, and +2) or a proton at each O, or a hydride beside each metal atom, relaxed, undid that and relaxed again, and kept any form that was over 0.04 eV lower with no O–O or metal–metal bond. A wider search can still find lower ones. A sputtered or ALD film isn't made so, and its structure may differ.", "known_errors": "At 30 sites of ten such defects in three compositions, r²SCAN's search was repeated with up to twice the starts and other random shakes. Of their 55 forms, 51 kept their energy within 0.05 eV. The other four differed by 0.3 to 0.5 eV (20 to 35% of r²SCAN's mean gap), two each way, so a search can miss a lower form. The two that fell were among the five traps beside F or Cl, so the level (+1/−1) may well be too high, there by 0.15 eV. In cells four times as large, relaxed again in r²SCAN at the lower cutoff and with no new search, 55 formation energies moved by 0.13 eV, and 39 levels by 0.12 (root mean squares; both about 9% of that gap). Those of charged added O, of two holes and of two trapped electrons moved by up to 0.5. At the same structures, 16 r²SCAN levels differed in VASP by 0.04 eV, and 47 formation energies by 0.08 (root mean squares; 3 and 6% of that gap). At 15 sites this defect's formation energy at +1 was higher there, by 0.13 eV (9%) on average, for a reason that we haven't traced. From each method's conduction edge, 27 two-electron levels of added O, and of N, F or Cl in an O's place, lay on average 0.60 eV higher in r²SCAN than in the RPA with G₀W₀'s edge, and 0.42 higher in HSE06 (20 and 14% of G₀W₀'s gap). DD-PBE0's and HISS's differed from the RPA's by 2 and 4% of it (root mean squares).", "lab_check": "No energy or level of this defect in an amorphous film was compared with a measurement, so those and their trends with composition are unchecked. In crystals, the enthalpies of making ZnCl₂, GaCl₃ and InCl₃ from their metals' oxides and Cl₂, with O₂ given off, were compared with measured ones, at 298 K and with r²SCAN's harmonic modes. HSE06's were 0.06 eV off for each Cl (a root mean square; 25% of these small enthalpies), within our bar of 0.2 eV, r²SCAN's 28%, DD-PBE0's 24% and HISS's 9%. HSE06's changes between metals were off by 12% of the measured changes, within our bar of 50%. None has dispersion, which would lower these open crystals, so errors may cancel there. HSE06's gap of amorphous InGaZnO₄ is 21% under measured ones, and DD-PBE0's and HISS's are 8 to 9% over.", "cell": {"atoms": "In24 Ga24 Zn24 O96", "side_Å": 12.92, "film's_density_g/cm³": 5.84}, "site": "cell 3, site 151 (In3Zn), an O that was chosen at random, apart from its cell's others", "that_O_in_the_perfect_film": {"its_metals_(and_how_many_O_each_has)": "Zn at 1.97 Å (4 O), In at 2.06 Å (5 O), In at 2.20 Å (5 O), In at 2.21 Å (6 O)", "Bader_charge_e": -1.3, "electron's_potential_energy_over_the_mean_at_O_eV": -0.24, "atoms_within_3.5_Å_of_it_xyz": "O 0.00 0.00 0.00; Zn -1.29 -0.25 1.46; In -0.93 0.96 -1.57; In 1.05 -1.55 -1.17; In 1.70 0.35 1.38; O -0.10 -0.61 -2.71; O 2.02 -1.74 0.88; O 0.17 -0.52 2.76; O 2.66 1.05 -0.43; O -2.27 -1.76 0.80; O -1.78 1.72 1.86; O 0.55 2.24 -2.16; O 1.26 2.42 1.89; O -0.15 -3.26 -1.07"}, "cell's_gap_eV": {"r²SCAN": 1.26, "HSE06": 2.38, "DD-PBE0": 3.33, "HISS": 3.27, "HSE06, relaxed": 2.4}, "calculated_static_permittivity_in_the_correction": 13.1, "charges": [{"charge": "+1", "starting_structures": "35", "it_is": "a chloride ion", "its_anions": [{"atom": "Cl", "its_metals_(and_how_many_O_each_has)": "Zn at 2.29 Å (3 O), In at 2.67 Å (4 O), In at 2.75 Å (5 O)", "Bader_charge_e": -0.65}], "from_the_chosen_site_Å": 0.78, "film's_change": {"furthest_move": "In by 1.82 Å", "move_over_0.5_Å": "2 In, 3 O and 1 Zn", "bonds_broken": "2 In–O", "bonds_made": "5 In–O, 1 Ga–O and 1 Zn–O"}, "atoms_within_3.5_Å_xyz": "Cl 0.00 0.00 0.00; Zn -1.10 -0.69 1.89; In 1.51 -2.00 -0.92; In 2.07 -0.06 1.81; O 2.90 0.51 -0.10; O 0.49 -1.28 -2.61; O -1.47 1.23 2.35; In -0.45 0.55 -3.00; O 1.06 1.74 -2.34; O -2.43 0.28 -2.09; O 0.51 -1.02 3.04; O -1.88 -2.32 1.29; Ga 2.50 1.92 -1.18; O 2.33 -2.14 1.17; O 1.62 1.93 2.42", "its_own_atoms'_wavenumbers_cm⁻¹": [283, 189, 158], "formation_energy_eV": {"r²SCAN": 1.66, "HSE06": 2.02, "DD-PBE0": 2.42, "HISS": 2.53, "HSE06, relaxed": 2.07}, "of_which_the_images'_correction_in_r²SCAN_eV": 0.08, "to_add_for_a_free_energy_eV": {"against": "1 bar of Cl₂ and 0.2 bar of O₂"}}, {"charge": "−1", "starting_structures": "42, of which 26 shared their charge with a band, or had no bond to hold it and 1 trapped their charge on other atoms", "it_is": "a chloride ion, with two electrons trapped near it", "its_anions": [{"atom": "Cl", "its_metals_(and_how_many_O_each_has)": "Zn at 2.23 Å (3 O), In at 2.71 Å (4 O), In at 2.76 Å (5 O)", "Bader_charge_e": -0.65}], "trapped_electrons": {"of_the_highest_filled_level": "Ga with 3 O has 22% (and gains 0.73 e), Zn with 3 O has 19% (and gains 0.45 e)", "closest_of_those_metals": "Ga–Zn at 2.46 Å, against 3.02 in the perfect film"}, "from_the_chosen_site_Å": 0.7, "film's_change": {"furthest_move": "O by 2.24 Å", "move_over_0.5_Å": "5 O, 3 In and 3 Zn", "bonds_broken": "5 In–O, 3 Ga–O and 2 Zn–O", "bonds_made": "5 In–O, 1 Ga–O and 3 Zn–O"}, "atoms_within_3.5_Å_xyz": "Cl 0.00 0.00 0.00; Zn -0.99 -0.34 1.97; In 1.54 -2.03 -0.94; In 2.15 0.09 1.73; O 0.54 -1.20 -2.59; In -0.37 0.66 -2.94; O 2.97 0.70 -0.15; O -1.35 1.63 2.27; O -2.37 0.38 -2.06; O 0.64 -0.83 3.00; O 1.13 1.89 -2.34; O 2.42 -2.00 1.09", "its_own_atoms'_wavenumbers_cm⁻¹": [297, 184, 136], "trapped_electrons'_Kohn–Sham_level_from_the_conduction_edge_eV": {"r²SCAN": -0.71, "HSE06": -1.4, "DD-PBE0": -2.27, "HISS": -1.99, "HSE06, relaxed": -1.45}, "formation_energy_eV": {"r²SCAN": 2.92, "HSE06": 2.85, "DD-PBE0": 2.43, "HISS": 2.57, "HSE06, relaxed": 2.82}, "of_which_the_images'_correction_in_r²SCAN_eV": 0.09, "to_add_for_a_free_energy_eV": {"against": "1 bar of Cl₂ and 0.2 bar of O₂"}}], "between_the_charges'_forms_in_r²SCAN_Å": {"+1 and −1": 0.2}, "levels_from_the_conduction_edge_eV": {"(+1/−1)": {"r²SCAN": 0.63, "HSE06": 0.41, "DD-PBE0": 0.01, "HISS": 0.02, "HSE06, relaxed": 0.38}}, "stablest_of_these_charges_at_the_conduction_edge,_before_any_hop": {"r²SCAN": "+1", "HSE06": "+1", "DD-PBE0": "+1", "HISS": "+1", "HSE06, relaxed": "+1"}, "those_methods_agree_on_it": true, "formation_energy_of_this_site's_bare_vacancy,_before_any_settling_elsewhere,_by_charge_eV": {"+2": {"r²SCAN": 3.18, "HSE06": 3.57, "DD-PBE0": 4.5, "HISS": 5.16, "HSE06, relaxed": 3.65}, "0": {"r²SCAN": 3.34, "HSE06": 3.1, "DD-PBE0": 3.17, "HISS": 3.58, "HSE06, relaxed": 3.12}}, "energy_of_filling_it_from_½Cl₂,_with_electrons_at_the_conduction_edge_eV": {"from charge 0 to +1": {"r²SCAN": -1.68, "HSE06": -1.08, "DD-PBE0": -0.75, "HISS": -1.05, "HSE06, relaxed": -1.05}, "from charge +2 to +1": {"r²SCAN": -1.52, "HSE06": -1.54, "DD-PBE0": -2.08, "HISS": -2.63, "HSE06, relaxed": -1.57}}, "if_it_parts_into_that_vacancy_and_a_distant_ion": {"added_ions_compared_in_this_cell": 2, "formation_energy_of_the_lowest_at_−1_eV": {"r²SCAN": -1.48, "HSE06": -1.3, "DD-PBE0": -1.72, "HISS": -1.71, "HSE06, relaxed": -1.3}, "its_sum_with_the_neutral_vacancy's_eV": {"r²SCAN": 1.86, "HSE06": 1.81, "DD-PBE0": 1.45, "HISS": 1.88, "HSE06, relaxed": 1.82}, "that_sum_over_the_searched_form_at_−1_eV": {"r²SCAN": -1.06, "HSE06": -1.04, "DD-PBE0": -0.98, "HISS": -0.7, "HSE06, relaxed": -1.0}, "level_(+1/−1)_with_that_sum,_from_the_conduction_edge_eV": {"r²SCAN": 0.1, "HSE06": -0.11, "DD-PBE0": -0.48, "HISS": -0.33, "HSE06, relaxed": -0.12}}, "repeats": [{"method": "r²SCAN in VASP 6.6.1, with its usual PAW potentials (In_d, Ga_d, Zn, O and Cl), at 600 eV and at the same k-point and structures. Where a filled level lies within 0.5 eV of the conduction edge, the lower of a singlet and a triplet is taken. A charged cell's PBEsol start warns of BRMIX, as it begins from neutral atoms. The gases, the alignment, the gap and the edge are VASP's own, the last two from a run at Γ alone.", "cell's_gap_eV": 1.23, "formation_energy_by_charge_eV": {"+1": 1.79, "−1": 3.06}, "level_(+1/−1)_from_the_conduction_edge_eV": 0.64}], "notes": ["In r²SCAN, HSE06, DD-PBE0, HISS and relaxed HSE06 it's a shallow donor here, unless the ion can leave its site behind, and this form at −1 is at most metastable."], "note_on_the_runs": "A run of rough relaxations has up to four, with the time of all and the steps of the longest.", "run_times": ["rough r²SCAN relaxations of a search, in our DFT code, 39 runs (168 atoms): 67 to 2,595 s each on 4 vCPUs (AMD EPYC, Intel Xeon).", "relaxations with a learned potential, and not DFT (168 atoms): 6 s on one shared H100.", "r²SCAN relaxation and single point, in our DFT code, 3 runs (168 atoms): 182 to 616 s each on 8 vCPUs (AMD EPYC, Intel Xeon).", "single points in HSE06, DD-PBE0, HISS, with the search for lower states, in our DFT code, 2 runs (168 atoms): 43 to 52 s each on one H100.", "HSE06 relaxation and single point, in our DFT code, 2 runs (168 atoms): 23 to 42 s each on one H100.", "r²SCAN force constants by finite differences, in our DFT code, 3 runs (168 atoms): 190 to 744 s each on 8 vCPUs (AMD EPYC, Intel Xeon).", "the molecule Cl₂ in each method, with its modes, in our DFT code (2 atoms): 143 s on 8 vCPUs (AMD EPYC).", "the molecule O₂ in each method, in our DFT code (2 atoms): 231 s on 8 vCPUs (AMD EPYC).", "single points in HSE06, DD-PBE0, HISS, with the search for lower states, in our DFT code (168 atoms): 38 s on one H200.", "HSE06 relaxation and single point, in our DFT code (168 atoms): 26 s on one H200.", "single points in r²SCAN, HSE06, DD-PBE0, HISS, with the search for lower states, in our DFT code (168 atoms): 125 s on one H200.", "single points in HSE06, with the search for lower states, in our DFT code (168 atoms): 37 s on one H200."]}